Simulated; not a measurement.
{"formula": "Ca2NiTe4O10Cl2", "space_group": "P-1", "property": "magnetic ground state among collinear orders", "method": {"name": "r²SCAN+U (U = 2.4 eV on Ni)", "program": "dft", "known_error": "On oxides and halides with a U in our tests, it told rightly whether a magnet has a net moment or is an antiferromagnet in 158 of 184, missed measured ordered moments by 0.3 μB on average, and gave an order to 10 of 11 that really have none. Its competing phases and elements may have used one too. Put on one zero, their energies agreed within 0.13 meV per atom in nine of ten, but about one magnetic run in fifty ended in another state."}, "notes": ["The moments are spins alone, and a site's is that within a sphere whose radius is about 0.4 of its atom's shortest bond.", "A label such as O1 counts that element's sites, in the structure's order.", "The values with spin–orbit coupling rest on a further run, with no atom moved and the spins started along c. All the others leave it out.", "In our tests on oxides of divalent Mn or Ni, the gap in r²SCAN with a U was mostly too narrow, by up to 1.8 eV."], "caution": "Some of these results are doubtful; see the notes after them.", "values": {"magnetic_order": "ferromagnetic", "kind_of_order_is_decided_in_this_method": false, "net_moment_μB_per_formula_unit": 2.0, "magnetisation_T": 0.074, "site_moments_μB": {"Ni": 1.67, "Cl": 0.04, "O1": 0.04, "O4": 0.04}, "with_spin_orbit": {"sizes_of_spin_moments_μB": {"Ni": 1.67}, "net_spin_moment_μB_per_formula_unit": 2.0}, "without_it_on_the_same_k_points": {"sizes_of_spin_moments_μB": {"Ni": 1.67}, "net_spin_moment_μB_per_formula_unit": 2.0}, "list_of_orders": [{"order": "spins opposed in all of the Ni–Ni pairs at 5.50 Å, all at 7.19 Å and none at 8.74 Å", "energy_meV_per_magnetic_atom": -0.3}, {"order": "spins opposed in all of the Ni–Ni pairs at 5.50 Å, all at 7.19 Å and all at 8.74 Å", "energy_meV_per_magnetic_atom": -0.3}, {"order": "spins opposed in all of the Ni–Ni pairs at 5.50 Å, none at 7.19 Å and all at 8.74 Å", "energy_meV_per_magnetic_atom": -0.2}, {"order": "spins opposed in all of the Ni–Ni pairs at 5.50 Å, none at 7.19 Å and none at 8.74 Å", "energy_meV_per_magnetic_atom": -0.2}, {"order": "parallel spins", "energy_meV_per_magnetic_atom": 0}]}, "structure": {"cell": {"a": 5.497, "b": 7.191, "c": 8.737, "alpha": 70.41, "beta": 79.45, "gamma": 77.47}, "sites": [["Ca", "2i", 0.1688, 0.0995, 0.6052], ["Ni", "1a", 0, 0, 0], ["Te", "2i", 0.3903, 0.1811, 0.1095], ["Te", "2i", 0.3895, 0.5856, 0.6484], ["Cl", "2i", 0.1125, 0.6372, 0.1437], ["O", "2i", 0.1117, 0.0556, 0.1849], ["O", "2i", 0.1669, 0.7972, 0.5394], ["O", "2i", 0.3321, 0.3991, 0.5246], ["O", "2i", 0.3501, 0.0438, 0.8728], ["O", "2i", 0.4503, 0.1797, 0.3236]], "relaxed_in": "r²SCAN+U (U = 2.4 eV on Ni)", "starting_structure": "a calculated one from the Open Quantum Materials Database"}, "ground_state": {"method": "r²SCAN+U", "program": "dft", "energy_above_hull_meV_per_atom": 0}, "notes_on_the_results": {"notes": ["By their coarse meshes of k-points, the list's energies can be several meV off.", "The lowest orders that were compared lie within 1 meV per magnetic atom of each other, so in this method the crystal would order only below about 10 K, if at all, unless other pairs of spins couple more strongly.", "The magnetic order is undecided, since the lowest states are too close to rank with confidence. One of them has opposed spins and no net moment, and the values are for another.", "No state is clearly lower than this one, of those found from nine collinear starts. The list's distances and energies, per Ni, are from rougher runs with fewer k-points, on the structure relaxed from parallel spins. With the full k-points, and relaxed only where that promised a gain, the best other state lies 0.3 meV per Ni lower. That is so slight that parallel spins are shown by convention. The gap depends on the order: in r²SCAN+U and on the same k-points, another state, with opposed spins and no net moment, has a gap that is 0.14 eV wider. The list leaves out further states, from 0.0 up."]}}